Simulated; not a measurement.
{"formula": "Y4FePd", "space_group": "C2/c", "property": "Bader charges", "method": {"name": "r²SCAN, with Bader's analysis of the density", "program": "our DFT code", "known_error": "In our tests on over 100 crystals, our DFT code's and VASP's mean charges of an element differed by 0.01 e in the median, and by about 0.3 e at most, in perchlorates, where our DFT code's match a calculation with all the electrons."}, "notes": ["Sites are numbered by element in the order of the structure's list, and are given only where an element's atoms differ by 0.05 e or more.", "A Bader charge is not an oxidation state: in a salt it's usually smaller, and in an alloy it also counts how the atoms share the space.", "Our own script averages the atoms' charges, and gives any maximum of the density on a bond between two like atoms of a non-metal or metalloid to those atoms.", "The remaining notes are on the crystal's structure and ground state.", "r²SCAN puts the magnetic metals Cr, Fe and Co too low in energy beside many of their compounds, so one that has been made can seem unstable, most of all where that element is among its competing phases.", "r²SCAN can give a metal moments that are too large, or that the real one lacks, and can choose the wrong order."], "caution": "Some of these results are doubtful; see the notes after them.", "structure": {"cell": {"a": 9.03, "b": 13.187, "c": 6.288, "beta": 123.41}, "sites": [["Y", "8f", 0.126, 0.1756, 0.1014], ["Y", "8f", 0.203, 0.437, 0.2717], ["Fe", "4e", 0, 1, 0.25], ["Pd", "4e", 0, 0.6368, 0.25]], "relaxed_in": "r²SCAN", "starting_structure": "a calculated one from the Alexandria database"}, "values": {"mean_charges_e": null}, "ground_state": {"method": "r²SCAN", "program": "our DFT code", "energy_above_hull_meV_per_atom": 118, "magnetic_order": "antiferromagnetic"}, "notes_on_the_results": {"notes": ["A run for this analysis departs from the ground state's: the energy differs by over 25 meV per atom and a moment differs by 2.14 μB. So one of the two isn't converged, or they are in different states. For that reason its figures, which follow, don't count as the crystal's values.", "Bader charges, in e, as each element's mean: Y +1.22, Fe −2.37 and Pd −2.50.", "Where an element's atoms differ, their charges by site are: Y1 +1.26 and Y2 +1.17.", "The atoms' regions have mean volumes, in Å³, of: Y 21.6, Fe 30.9 and Pd 39.1."]}, "run_times": {"this_property": ["Our DFT code, r²SCAN single point with Bader charges (24 atoms, 160 k-points, spin-polarised): 5.8 min on 16 vCPUs (AMD EPYC)."]}}